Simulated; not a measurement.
{"material": "amorphous In₇₀Zn₁₃Hf₁₀Sn₇ oxide", "family": "amorphous oxide semiconductors", "design": {"base": "In", "second": "Zn", "second_percent": 13, "third": "Sn", "third_percent": 7, "fourth": "Hf", "fourth_percent": 10}, "nominal_atomic_percent": {"Hf": 3.97, "In": 27.78, "O": 60.32, "Sn": 2.78, "Zn": 5.16}, "method": "The learned potential PET-MAD-S 1.6 cooled 6 melts of about 101 atoms (starting temperature 3100 to 3600 K) at 68 to 240 K/ps, with its pressure corrected to DFT's, to 45% of their starting temperature, and then to 300 K in a few ps. r²SCAN+rVV10 then relaxed each glass's atoms and volume at 0 K. Springs kept the hot anions from pairing. So fast a quench leaves more disorder than a real glass has, and the composition may really crystallise or unmix. VASP then calculated the cells in r²SCAN+rVV10 at one k-point, without spin. A cell counts as relaxed if no force is over 0.15 eV/Å. A learned potential proposes how the ions follow a strain or a field, and directions in which it slides are pinned. That can leave one cell's modulus a fifth too high. The moduli are Voigt's averages, an upper bound. Neighbours are counted within 1.32 times the cation's usual distance to its three nearest anions, and their means are over the cations. The mean bond length averages each kind of bond's median. The formation energy is from the elements' crystals and molecules, whose runs had their own cutoff and k-meshes, with no correction. The electrons' responses are plain r²SCAN's. ε∞ is from our DFT code, by perturbation theory on a 3×3×3 mesh, with the cells as VASP had relaxed them. The ions' part of κ is VASP's, with Born charges from a finite field at one k-point. The spectrum is VASP's, of independent electrons on a 3×3×3 mesh, with the empty bands raised by HSE06's shift. Tauc's line is fitted where α is 30,000 to 200,000 per cm, and no gap is given where it ends well below the cells' lowest transitions. The index is at 633 nm, from our DFT code's ε∞, with that spectrum's dispersion.", "check_against_measurements": {"summary": "Against measurements on dense films and bulk glasses of oxides and oxynitrides, this method's mean error, and its root-mean-square error in a change, were: density 1% low and 5% (45 cases); Young's modulus 18% low and 21% (29 cases); index 1% high and 3% (34 cases); dielectric constant κ 3% low and 37% (76 cases); Tauc gap 13% low and 23% (31 cases, and 1 with no value). Over amorphous materials of all sorts, they were 1% high and 2% for 50 bond lengths, and 1% high and 13% for 53 coordination numbers. No formation energy or thermal conductivity was compared. Those cases had ε∞ from VASP's finite field at one k-point, so the index and κ with our DFT code's ε∞ haven't been compared with measurements.", "properties": {"density": {"bar": "met", "least_change_taken_as_resolved": "12%"}, "Young's modulus": {"bar": "missed, with an error in a change of 21% (23% among films), against a bar of 11% and 64% for predicting no change", "least_change_taken_as_resolved": "26%"}, "refractive index": {"bar": "missed, with an error in a change of 4.1% among films, against a bar of 3.5% and 19% for predicting no change", "least_change_taken_as_resolved": "7%"}, "dielectric constant κ": {"bar": "missed, with an error in a change of 37% (45% among films), against a bar of 15% and 90% for predicting no change", "least_change_taken_as_resolved": "57%"}, "mean bond length": {"bar": "missed, with an error in a change of 2.7% among films, against a bar of 2% and 22% for predicting no change", "least_change_taken_as_resolved": "4%"}, "mean coordination number": {"bar": "missed, with an error in a change of 13% (15% among films), against a bar of 10% and 69% for predicting no change", "least_change_taken_as_resolved": "17%"}}}, "density_g_per_cm3": {"mean": 7.082, "standard_error": 0.036, "cells": 6}, "youngs_modulus_gpa": {"mean": 112.868, "standard_error": 4.384, "cells": 6}, "refractive_index": {"mean": 2.167, "standard_error": 0.008, "cells": 4}, "static_dielectric_constant": {"mean": 16.876, "standard_error": 0.264, "cells": 4}, "mean_coordination": {"mean": 5.646, "standard_error": 0.054, "cells": 6}, "mean_bond_length_angstrom": {"mean": 2.138, "standard_error": 0.002, "cells": 6}, "formation_energy_ev_per_atom": {"mean": -1.986, "standard_error": 0.006, "cells": 6}, "reuss_lower_bound_on_youngs_modulus_gpa": 101.55, "neighbours": {"Hf": {"O": {"number": 6.292, "median_distance_angstrom": 2.111}}, "In": {"O": {"number": 5.708, "median_distance_angstrom": 2.165}}, "O": {"Hf": {"number": 0.414, "median_distance_angstrom": 2.111}, "In": {"number": 2.627, "median_distance_angstrom": 2.165}, "Sn": {"number": 0.274, "median_distance_angstrom": 2.079}, "Zn": {"number": 0.397, "median_distance_angstrom": 2.025}}, "Sn": {"O": {"number": 5.882, "median_distance_angstrom": 2.079}}, "Zn": {"O": {"number": 4.677, "median_distance_angstrom": 2.025}}}, "notes_on_the_results": {"remarks": ["3 of the 6 melts showed Bragg peaks at first, and ended amorphous only when cooled again, faster.", "HSE06's highest filled and lowest empty levels at Γ, which may be a defect's, lie 2.22, 2.02, 2.40, 2.26 eV apart in the cells. It puts the six levels on each side of the gap 1.10 eV further apart, on average, than r²SCAN does.", "No Tauc gap is given, since the fitted line ends below the cells' lowest transitions.", "The cells' own indices are 2.167, 2.189, 2.161, 2.151, and those cells' mean density is 7.087 g/cm³."]}, "run_times": ["r²SCAN response to a field in our DFT code, 4 runs (100 to 101 atoms): 32 to 34 s each on one H100."]}